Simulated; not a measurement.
{"formula": "La6NiRu2Cl3", "space_group": "C2/m", "property": "orbital make-up of the electronic states", "method": {"name": "r²SCAN+rVV10, with Löwdin's projections of the states", "program": "our DFT code", "known_error": "In our tests on 61 crystals, our DFT code and VASP agreed within 0.05 eV on a centre and 1 point on a share nine times in ten, but another choice of orbitals often changes a share by 10 to 60% of itself, and typically moves a centre by 0.1 eV, or by 0.3 for an early metal's d and 0.7 for a metal's p."}, "notes": ["Our DFT code projects the states on free atoms' orbitals, made orthogonal by Löwdin's method, and our own script averages over energy, so counts and shares are approximate.", "A shell's centre is the mean energy of the middle 80% of its filled states, over all its element's atoms, and its marks are the means around their 10% and 90% points. Its count includes its share of the bonds, so a formally empty shell has one too.", "Energies are from the Fermi level, and states are counted down to −12 eV, or −17 for La 5d and Cl 3p. A shell may have gaps between its marks, so its centre is a mean and needn't be a level. Weight in a distant band can pull a mark far out, and the centre too.", "Densities of states are of both spins, and are converged to about 5%, except beside narrow peaks and in dips. Those at the Fermi level are averaged over about 0.1 eV, so beside a steep edge they take in its tail.", "The rest of the states lies in shells that aren't named, such as most elements' outer s, or in no orbital, as between the atoms. Most metals' empty p shells aren't projected on, so their neighbours' counts and shares take in part of that weight.", "The d shell of La is wide enough to take in part of the neighbours' states, so its weight in the filled states and at the Fermi level can be too high.", "The f shell of La is empty in the free atom, so its count is mixed in from other states, and its weight in the filled states and at the Fermi level depends much on the projection."], "structure": {"cell": {"a": 7.045, "b": 12.194, "c": 7.943, "beta": 107.15}, "sites": [["La", "4i", 0.2688, 0, 0.7931], ["La", "8j", 0.2374, 0.1686, 0.2063], ["Ni", "2a", 0, 0, 0], ["Ru", "4g", 0, 0.3336, 0], ["Cl", "2d", 0, 0.5, 0.5], ["Cl", "4h", 0, 0.1691, 0.5]], "relaxed_in": "r²SCAN+rVV10", "starting_structure": "a calculated one from the Alexandria database"}, "values": {"filled_shells": {"La 5d": {"electrons_per_atom": 2.0, "centre_eV": -1.88, "lower_mark_eV": -5.1, "upper_mark_eV": -0.3}, "La 4f": {"electrons_per_atom": 0.2, "centre_eV": -1.76, "lower_mark_eV": -3.6, "upper_mark_eV": -0.6}, "Ni 3d": {"electrons_per_atom": 8.9, "centre_eV": -1.95, "lower_mark_eV": -2.4, "upper_mark_eV": -1.5}, "Ru 4d": {"electrons_per_atom": 7.4, "centre_eV": -1.92, "lower_mark_eV": -2.8, "upper_mark_eV": -1.4}, "Cl 3p": {"electrons_per_atom": 5.4, "centre_eV": -6.11, "lower_mark_eV": -6.5, "upper_mark_eV": -5.6}}, "states_at_the_fermi_level_per_eV_per_atom": 0.36, "mean_states_per_eV_per_atom_in_ranges_from_the_fermi_level": {"−1.5 to 0 eV": 0.63, "−0.3 to 0 eV": 0.43, "0 to 0.3 eV": 0.28, "0 to 1.5 eV": 0.75}, "shares_at_the_fermi_level_percent": {"La 5d": 67, "La 4f": 6, "Ru 4d": 4, "Cl 3p": 2, "Ni 3d": 2, "the rest": 19}, "states_at_the_fermi_level_per_eV_per_atom_of_its_element": {"La 5d": 0.48, "La 4f": 0.041, "Ni 3d": 0.072, "Ru 4d": 0.09, "Cl 3p": 0.028}}, "ground_state": {"method": "r²SCAN+rVV10", "program": "our DFT code", "energy_above_hull_meV_per_atom": 0, "magnetic_order": "none"}, "notes_on_the_results": {"notes": ["Within 1.5 eV of the Fermi level the density of states, per eV and atom and averaged over about 0.1 eV, is highest (2.86) at the lower end of that range. Within 1.5 eV of the Fermi level it is lowest (0.23) at +0.20 eV."]}, "run_times": {"this_property": ["Our DFT code, r²SCAN+rVV10 single point with density of states (12 atoms, 180 k-points, 1,089-point k-mesh for the density of states): 1.7 min on 16 vCPUs (Intel Xeon)."]}}